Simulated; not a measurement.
{"formula": "TlAgHgS2", "space_group": "C2/m", "property": "band gap", "method": {"name": "HSE06, without phonons or spin–orbit coupling, but for the values that name the coupling", "program": "dft", "known_error": "In our tests on 80 compounds of Cu or Ag, HSE06 missed the measured gap by 0.35 eV on average, and was usually too narrow."}, "notes": ["HSE06's band edges were sought on its k-mesh, at points where the ground state's bands lie at or near their edges, and where its own levels pointed to a narrower gap. So a place that symmetry doesn't fix is usually taken from those bands, and is only rough.", "The change that spin–orbit coupling makes to the gap is from HSE06 made self-consistent with it.", "Coordinates of k are in the reciprocal axes of the conventional cell."], "values": {"band_gap_eV": 1.04, "gap_type": "indirect", "valence_top_at": "near k = (0, 0.11, 0.5)", "conduction_bottom_at": "near k = (0.74, 0, −0.06)", "least_direct_gap_eV": 1.32, "least_direct_gap_at": "near k = (0.74, 0, −0.06)", "band_gap_with_spin_orbit_eV": 1.0, "least_direct_gap_with_spin_orbit_eV": 1.28}, "structure": {"cell": {"a": 15.798, "b": 4.132, "c": 7.636, "beta": 99.59}, "sites": [["Tl", "4i", 0.2394, 0, 0.1903], ["Ag", "4i", 0.1249, 0, 0.556], ["Hg", "4i", 0.5002, 0, 0.2178], ["S", "4i", 0.0894, 0, 0.8587], ["S", "4i", 0.352, 0, 0.6222]], "relaxed_in": "r²SCAN+rVV10", "starting_structure": "a calculated one from the Alexandria database"}, "ground_state": {"method": "r²SCAN+rVV10", "program": "dft", "energy_above_hull_meV_per_atom": 45, "band_gap_eV": 0.55, "band_gap_with_spin_orbit_eV": 0.51, "magnetic_order": "none"}, "notes_on_the_results": {"notes": ["The coupling changes the ground state's gap by at most a third, and on average narrows its direct gaps by under a third of the least one, so the bands are taken not to be inverted by it."]}, "run_times": {"this_property": ["HSE06 single point with band energies, 3 runs (10 atoms): from 22 s (30 k-points, bands at 4 k-points) to 34 s (48 k-points, bands at 2 k-points) on 16 vCPUs (Intel Xeon), summing to 86 s.", "HSE06 single point, 3 runs (10 atoms): from 13 s (80 k-points) to 25 s (48 k-points) on 16 vCPUs, summing to 56 s.", "HSE06+SOC single point with band energies (10 atoms, 48 k-points, bands at 2 k-points): 5.3 min on 32 vCPUs (Intel Xeon).", "Together these used 3.5 vCPU-hours."]}}